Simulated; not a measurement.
{"formula": "FeCu3Al4", "space_group": "P4/mmm", "property": "magnetic moments under pressure", "method": {"name": "r²SCAN, from cells of slightly less and more volume with the shape and atoms relaxed, at 0 K", "program": "dft", "known_error": "In our tests of r²SCAN on three strongly magnetic metals, the net moment's fall with pressure was within 12% of the measured one in two of them, but three times too small in YFe₂, and in 29 crystals whose d ln m/d ln V was 1 or more, another meta-GGA found no magnetic order in half, and typically differed by a factor of two in the rest."}, "notes": ["The remaining notes are on the crystal's structure and ground state.", "r²SCAN puts the magnetic metals Cr, Fe and Co too low in energy beside many of their compounds, so one that has been made can seem unstable, most of all where that element is among its competing phases.", "r²SCAN can give a metal moments that are too large, or that the real one lacks, and can choose the wrong order."], "structure": {"cell": {"a": 2.912, "c": 11.874}, "sites": [["Fe", "1a", 0, 0, 0], ["Cu", "1b", 0, 0, 0.5], ["Cu", "2g", 0, 0, 0.2438], ["Al", "2h", 0.5, 0.5, 0.1122], ["Al", "2h", 0.5, 0.5, 0.3703]], "relaxed_in": "r²SCAN", "starting_structure": "a calculated one from the Alexandria database"}, "values": {"log_moment_slope_with_log_volume": 6.45, "hydrostatic_bulk_modulus_GPa": 135}, "ground_state": {"method": "r²SCAN", "program": "dft", "energy_above_hull_meV_per_atom": 27, "magnetic_order": "antiferromagnetic"}, "notes_on_the_results": {"notes": ["With 2% less and more volume (steps of 0.02 in ln V), and the shape and atoms relaxed, in the same magnetic order, the pressure changes by +2.81 and −2.58 GPa, which is a bulk modulus of 135 GPa. Each 1% of volume changes a by 0.29% and c by 0.42%.", "The integral of the spin density's size, which is 0.16 μB per atom, changes by −13.89% when squeezed and by +11.91% when stretched, so d ln m/d ln V is 6.45."]}, "run_times": {"this_property": ["r²SCAN relaxation in a fixed cell, 7 runs (16 atoms, 432 k-points, spin-polarised): from 17 s (1 step) to 27 s (3 steps) on 16 vCPUs (AMD EPYC), summing to 2.4 min."]}}